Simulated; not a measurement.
{"formula": "BaRuO3", "space_group": "P6_3/mmc", "property": "effective masses", "method": {"name": "HSE06 without spin–orbit coupling or phonons, as the bare bands' conductivity masses, averaged over each edge's carriers at 300 K", "program": "dft"}, "notes": ["The remaining notes are on the crystal's structure and ground state.", "Without a U, r²SCAN can turn an insulating oxide or halide with moments into a metal.", "r²SCAN can give a metal moments that are too large, or that the real one lacks, and can choose the wrong order."], "caution": "Some of these results are doubtful; see the notes after them.", "values": {"electron_mass_mₑ": 0.98, "electron_mass_in_the_lightest_direction_mₑ": 0.86, "electron_mass_in_the_heaviest_direction_mₑ": 1.0, "electron_density_of_states_mass_mₑ": 0.94, "effective_density_of_conduction_states_at_300_K_per_cm3": 2.3e+19, "hole_mass_mₑ": 2.4, "hole_mass_in_the_lightest_direction_mₑ": 1.6, "hole_mass_in_the_heaviest_direction_mₑ": "over 50", "hole_density_of_states_mass_mₑ": 6.1, "effective_density_of_valence_states_at_300_K_per_cm3": 3.8e+20}, "structure": {"cell": {"a": 5.748, "c": 9.54}, "sites": [["Ba", "2a", 0, 0, 0], ["Ba", "2c", "1/3", "2/3", 0.25], ["Ru", "4f", "1/3", "2/3", 0.6152], ["O", "6g", 0.5, 0, 0], ["O", "6h", 0.821, 0.642, 0.25]], "relaxed_in": "r²SCAN", "starting_structure": "a calculated one from the Materials Project"}, "ground_state": {"method": "r²SCAN", "program": "dft", "energy_above_hull_meV_per_atom": 0, "magnetic_order": "antiferromagnetic"}, "notes_on_the_results": {"notes": ["Electrons at 300 K, from the DFT code's levels in HSE06, without spin–orbit coupling, which isn't set up here for magnets. The sums are on a k-mesh of 3,600 points, which is filled where there are carriers. HSE06's levels were found at 427 distinct points, and give a gap of 0.53 eV. The electrons lie in one valley at Γ.", "Over all their valleys, the conductivity mass is 1.05 mₑ in the ab plane and 0.86 along c, with a harmonic mean of 0.98. The density-of-states mass is 0.94 mₑ, and so the complexity factor is 0.9, which is that mass over the conductivity mass's harmonic mean in all three directions, both unrounded, to the power 3/2. Among the calculated states within 0.1 eV of the edge, the next band of its spin lies at least 1.07 eV higher at the same wavevector.", "In these bands the largest site moment is 1.09 μB, against r²SCAN's 0.94 μB. The masses are averaged over any magnetic domains, with the moments held in their order, which a real crystal may have lost at 300 K.", "Holes at 300 K, from the DFT code's levels in HSE06, without spin–orbit coupling, which isn't set up here for magnets. The sums are on a k-mesh of 1,536 points, which is filled where there are carriers. HSE06's levels were found at 853 distinct points, and give a gap of 0.53 eV. Of the holes, 24% lie in one valley at M, 38% in one valley at M, 0.01 eV further from the gap and 38% in one valley at M, 0.01 eV further from the gap.", "Over all their valleys, the conductivity mass is 1.64 mₑ in the ab plane and 70 along c, with a harmonic mean of 2.43. The density-of-states mass is 6.14 mₑ, and so the complexity factor is 4.0, which is that mass over the conductivity mass's harmonic mean in all three directions, both unrounded, to the power 3/2. Among the calculated states within 0.1 eV of the edge and the valleys within 0.2 eV, the next band of its spin lies at least 0.30 eV lower at the same wavevector.", "A mass over 50 mₑ is only rough.", "HSE06 can misplace one valley against another by 0.1 eV. The assured values, the least that are left with any one moved that far, though none beyond 0.2 eV is moved towards the edge, are 2.46 mₑ for the density-of-states mass and 1.2 for the complexity factor. With such a move either way, of the farther valleys too, or with none, the conductivity mass is estimated at 1.46 to 1.71 mₑ in whichever direction is then lightest, and 21.6 to 280 in the heaviest.", "HSE06 can hold up moments and open a false gap in a compound of a 4d or 5d metal that is really a metal, as many ruthenates and molybdates are.", "The remaining notes are on the crystal's structure and ground state.", "The Ru ions lie on a symmetry axis and, by a rough count from the net moment, may have their d level partly filled, and no run started from a Jahn–Teller distortion that alternates from ion to ion. So r²SCAN could have missed a gap that needs such a distortion, or an order of the orbitals or charges.", "The ground state leaves out spin–orbit coupling, which is strong on Ru, and can change or remove the moments, and with them the order and any gap."], "on_the_method": {"known_error": "We have no test on magnets or on so narrow a gap, and in our tests on 15 crystals without moments and with gaps over 1 eV, HSE06's electron masses were typically 10% from the measured ones, while holes' are less sure."}}, "run_times": {"this_property": ["HSE06 single point with band energies (20 atoms, 75 k-points, bands at 3 k-points, spin-polarised): 9.1 min on 16 vCPUs (AMD EPYC).", "HSE06 single point with band energies, 169 runs (20 atoms, 75 k-points, spin-polarised): from 5.2 min (bands at 4 k-points) to 17 min (bands at 8 k-points) on 32 vCPUs, summing to 23 h.", "PBEsol+U single point, 7 runs (20 atoms, 18 k-points, spin-polarised): 7 to 96 s each on 4 vCPUs (AMD EPYC), summing to 5.1 min.", "PBEsol+U search for the lowest filling of the orbitals (20 atoms, 18 k-points, spin-polarised, light settings): 2.0 min on 4 vCPUs (AMD EPYC).", "Together these used 725 vCPU-hours."]}}